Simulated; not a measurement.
{"formula": "La8PdGe5", "space_group": "I-4", "property": "electric field gradients and quadrupole couplings", "method": {"name": "r²SCAN", "program": "our DFT code", "known_error": "In our tests on 74 crystals, 83 quadrupole couplings of various elements lay typically 10% from the measured ones, and within 25% four times in five, though small ones can be far off."}, "notes": ["The gradients are for atoms at rest. Vzz is the tensor's principal value of largest size. A coupling is the size of eQVzz/h, for the isotope's tabulated quadrupole moment Q (Stone, IAEA, INDC(NDS)-0833, 2021). A site's number counts its element's sites in the structure's order.", "The gradient at Pd is what is left of large parts that cancel. In our repeats of gradients over 0.3 × 10²¹ V/m² that passed our other checks, our DFT code's and VASP's sizes differed by over a quarter at 3 of 36 sites of Pd and 12 of 55 of Pt."], "caution": "Some of these results are doubtful; see the notes after them.", "structure": {"cell": {"a": 9.271, "c": 9.539}, "sites": [["La", "8g", 0.0652, 0.3095, 0.9419], ["La", "8g", 0.07, 0.185, 0.3165], ["Pd", "2a", 0, 0, 0], ["Ge", "2c", 0, 0.5, 0.25], ["Ge", "8g", 0.1224, 0.2513, 0.6262]], "relaxed_in": "r²SCAN", "starting_structure": "a calculated one from the Alexandria database"}, "values": {"sites": {"La1": {"Vzz_1e21_V_per_m2": -8.6, "asymmetry": 0.75, "Vzz_axis": "at 75° to its shortest bond (to Pd)", "isotope": "139La", "quadrupole_coupling_size_MHz": 42.9, "highest_NQR_line_MHz": 8.63}, "La2": {"Vzz_1e21_V_per_m2": 6.14, "asymmetry": 0.72, "Vzz_axis": "at 50° to its shortest bond (to Ge)", "isotope": "139La", "quadrupole_coupling_size_MHz": 30.6, "highest_NQR_line_MHz": 6.19}, "Pd": {"Vzz_1e21_V_per_m2": -20.5, "asymmetry": 0.0, "isotope": "105Pd", "quadrupole_coupling_size_MHz": 328, "highest_NQR_line_MHz": 98.3}, "Ge1": {"Vzz_1e21_V_per_m2": 5.17, "asymmetry": 0.0, "isotope": "73Ge", "quadrupole_coupling_size_MHz": 24.5, "highest_NQR_line_MHz": 4.08}, "Ge2": {"Vzz_1e21_V_per_m2": 3.82, "asymmetry": 0.63, "isotope": "73Ge", "quadrupole_coupling_size_MHz": 18.1, "highest_NQR_line_MHz": 2.92}}}, "ground_state": {"method": "r²SCAN", "program": "our DFT code", "energy_above_hull_meV_per_atom": 31, "magnetic_order": "none"}, "notes_on_the_results": {"notes": ["At Pd, Ge1 and Ge2, a coarser mesh of k-points may change the gradient by up to a quarter, or by 0.04 × 10²¹ V/m² where it is small."]}, "run_times": {"this_property": ["Our DFT code, r²SCAN single point with electric field gradients, 2 runs (14 atoms): 22 s (6×6×6 k-mesh) and 31 s (500 k-points) on 16 vCPUs (AMD EPYC)."]}}